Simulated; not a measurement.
{"formula": "CaZn2AlSi", "space_group": "Imm2", "property": "phonon-limited electrical resistivity", "method": {"name": "Harmonic phonons and their coupling to the electrons by linear response in r²SCAN, without spin–orbit coupling, and then the Boltzmann equation, whose result our own script scales to the converged plasma energy", "program": "dft", "known_error": "In our tests it gave 0.35 to 1.6 times the measured resistivities of 37 compounds, and typically 0.85 times."}, "notes": ["The mesh of phonons stands for a supercell 12 Å wide. The electrons' smearing of 0.4 eV, with which the phonons were calculated, can hide a weak charge-density wave. For the sums over the Fermi surface, the phonons and their coupling were interpolated onto a much denser mesh.", "The resistivity that is given without an axis is the inverse of the conductivity's mean over directions, the mean free path is a mean too, and the plasma energy a root mean square.", "In our tests on 20 superconductors, λ in r²SCAN was typically 1.5 times the value inferred from experiment."], "caution": "Some of these results are doubtful; see the notes after them.", "values": {"resistivity_300K_microohm_cm": 12, "resistivity_by_axis_300K_microohm_cm": {"a": 8.7, "b": 9.7, "c": 33}, "resistivity_rise_300K_percent_per_K": 0.38, "resistivity_77K_microohm_cm": 1.6, "resistivity_of_8nm_wire_along_best_of_three_axes_300K_microohm_cm": 21, "current_weighted_mean_free_path_300K_nm": 18, "drude_lifetime_300K_fs": 17, "electronic_thermal_conductivity_by_wiedemann_franz_300K_W_per_m_K": 61, "plasma_energy_eV": 4.8, "plasma_energy_by_axis_eV": {"a": 5.7, "b": 5.5, "c": 2.9}, "root_mean_square_fermi_speed_1e6_m_per_s": 0.88, "states_of_both_spins_at_fermi_level_per_eV_per_atom": 0.21, "electron_phonon_coupling_lambda": 0.27, "transport_electron_phonon_coupling": 0.26, "phonon_energy_below_which_half_of_the_transport_coupling_lies_meV": 19, "phonon_energy_below_which_half_of_the_resistivity_at_77K_lies_meV": 14}, "structure": {"cell": {"a": 4.057, "b": 4.118, "c": 10.911}, "sites": [["Ca", "2a", 0, 0, 0], ["Zn", "2a", 0, 0, 0.3864], ["Zn", "2b", 0, 0.5, 0.7466], ["Al", "2b", 0, 0.5, 0.2489], ["Si", "2a", 0, 0, 0.6069]], "relaxed_in": "r²SCAN", "starting_structure": "a calculated one from the Alexandria database"}, "ground_state": {"method": "r²SCAN", "program": "dft", "energy_above_hull_meV_per_atom": 0, "magnetic_order": "none"}, "notes_on_the_results": {"notes": ["The density of states is averaged over much less than 0.1 eV, and a mean over that range differs from it.", "In μΩ cm, the resistivity is 1207 times the transport coupling, λ_tr, over the square of the plasma energy in eV, times 0.93 for how fully 300 K excites the phonons, and times 0.95 for the rest: the current favours the states that scatter least, and the bands change within kT of the Fermi level. The rise with temperature and the value at 77 K are by Ziman's formula, which at 77 K lay 10 to 80% above the full Boltzmann equation in our tests.", "The wire is a square one along a, the best of three directions at right angles, whose walls scatter every electron diffusely. Wires in other directions may differ: in our two tests on cubic metals, they gave up to 7% more in NiAl, and about twice as much in ReO₃.", "The mean free path isn't scaled to the converged plasma energy, and its convergence with the mesh for the Fermi surface wasn't checked. With an eighth of the points on the mesh for the Fermi surface, the resistivity comes out 1% lower, and the wire's differs by 1%. The full mesh's density of states is within 3% of the converged one. The phonons' own mesh wasn't refined. At q = (0, 0.5, 0.5) and q = (0.5, 0, 0.5) in the reciprocal axes of the cell that is given, where a distortion would double the primitive cell, the phonons are merely interpolated, so an instability there could be missed."]}, "run_times": {"this_property": ["r²SCAN single point, 2 runs (5 atoms): 10 s (120 k-points) and 22 s (972 k-points) on 4 vCPUs (Intel Xeon).", "r²SCAN relaxation (5 atoms, 400 k-points, 5 steps): 22 s on 4 vCPUs (Intel Xeon).", "r²SCAN relaxation (5 atoms, 972 k-points, 5 steps): 13 s on 16 vCPUs (Intel Xeon).", "r²SCAN DFPT electron–phonon coupling with its ground state, Boltzmann resistivity and Eliashberg equations (5 atoms, 432 k-points, 16-point q-mesh, 8,192-point fine k- and q-mesh): 1.9 h on 16 vCPUs (Intel Xeon).", "Together these used 30 vCPU-hours."]}}